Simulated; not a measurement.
{"formula": "LiYHf2N4", "space_group": "Cmcm", "property": "band gap", "method": {"name": "HSE06, without phonons or spin–orbit coupling, but for the values that name the coupling", "program": "dft", "known_error": "In our tests on 150 semiconductors to which it gave 1 to 4 eV, HSE06 missed the measured gap by 0.3 eV on average, and was up to about 1 eV too narrow in ionic ones."}, "notes": ["HSE06's band edges were sought on its k-mesh, at points where the ground state's bands lie at or near their edges, and where its own levels pointed to a narrower gap. So a place that symmetry doesn't fix is usually taken from those bands, and is only rough.", "The change that spin–orbit coupling makes to the gap is from HSE06 made self-consistent with it.", "Coordinates of k are in the reciprocal axes of the conventional cell."], "values": {"band_gap_eV": 1.03, "gap_type": "indirect", "valence_top_at": "Γ", "conduction_bottom_at": "zone-boundary point k = (0, 1, 0)", "least_direct_gap_eV": 1.46, "least_direct_gap_at": "near k = (0, 0.83, 0)", "band_gap_with_spin_orbit_eV": 1.03, "least_direct_gap_with_spin_orbit_eV": 1.47}, "structure": {"cell": {"a": 3.225, "b": 10.571, "c": 10.909}, "sites": [["Li", "4c", 0, 0.1575, 0.25], ["Y", "4c", 0, 0.8931, 0.25], ["Hf", "8f", 0, 0.3667, 0.5588], ["N", "4a", 0, 0, 0], ["N", "4c", 0, 0.5538, 0.25], ["N", "8f", 0, 0.2641, 0.1127]], "relaxed_in": "r²SCAN", "starting_structure": "a calculated one from the Alexandria database"}, "ground_state": {"method": "r²SCAN", "program": "dft", "energy_above_hull_meV_per_atom": 52, "band_gap_eV": 0.51, "band_gap_with_spin_orbit_eV": 0.51, "magnetic_order": "none"}, "run_times": {"this_property": ["HSE06 single point with band energies, 2 runs (16 atoms, bands at 1 k-point): 20 s (24 k-points) and 43 s (96 k-points) on 16 vCPUs (Intel Xeon).", "HSE06+SOC single point with band energies (16 atoms, 24 k-points, bands at 1 k-point): 2.4 min on 16 vCPUs (Intel Xeon).", "Together these used 54 vCPU-minutes."]}}